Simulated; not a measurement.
{"formula": "Ca2Fe3Sb(PO4)6", "space_group": "R3", "property": "relaxed structure and formation energy", "method": {"name": "r²SCAN+U (U = 2.5 eV on Fe)", "program": "dft", "known_error": "On oxides and halides with a U in our tests, it missed measured formation enthalpies by 0.03 eV per atom and volumes by 1% on average. Its competing phases and elements may have used any of our builds. Put on one zero, their energies agreed within 0.13 meV per atom in nine of ten, but about one magnetic run in fifty ended in another state."}, "notes": ["A learned potential took the relaxation's first steps, and DFT finished it. No distortion of lower symmetry was looked for, except any that an order of spins or orbitals brings, so the crystal may be unstable against one.", "The values with spin–orbit coupling rest on a further run, with no atom moved and the spins started along c. All the others leave it out.", "The hull is built from a list of measured and predicted phases of these elements, in the same method. Most of those were relaxed by a learned potential and then loosely by DFT, which in a few left the potential's cell as it was.", "The energies of the metals with a U, and of O₂, F₂ and Cl₂, each have a shift that is fitted to measured formation enthalpies.", "A label such as Ca1 counts that element's sites, in the structure's order.", "Our list of phases has no other structure of this formula, so none was compared.", "The relaxed crystal is itself among the listed phases, one from the Materials Project.", "In our tests on oxides, the gap in r²SCAN with a U missed measured ones by 0.5 eV on average, and was about as often too wide as too narrow.", "r²SCAN+U can choose the wrong magnetic order, or give one to a crystal that really has none."], "structure": {"cell": {"a": 8.589, "c": 21.857}, "sites": [["Ca", "3a", 0, 0, -0.0007], ["Ca", "3a", 0, 0, 0.4941], ["Fe", "3a", 0, 0, 0.1422], ["Fe", "3a", 0, 0, 0.3468], ["Fe", "3a", 0, 0, 0.6404], ["Sb", "3a", 0, 0, 0.8478], ["P", "9b", 0.001, 0.2908, 0.2436], ["P", "9b", 0.0418, 0.6689, 0.4096], ["O", "9b", 0.0105, 0.2014, 0.1853], ["O", "9b", 0.0066, 0.8117, 0.6867], ["O", "9b", 0.0269, 0.1838, 0.9093], ["O", "9b", 0.0199, 0.8345, 0.4112], ["O", "9b", 0.15, 0.6889, 0.4701], ["O", "9b", 0.1466, 0.4598, 0.9686], ["O", "9b", 0.1603, 0.4825, 0.2442], ["O", "9b", 0.1701, 0.6957, 0.7455]], "relaxed_in": "r²SCAN+U (U = 2.5 eV on Fe)", "before_relaxation": {"source": "a calculated one from the Materials Project", "space_group": "R3", "cell": {"a": 8.672, "c": 22.117}, "sites": [["Ca", "3a", 0, 0, 0], ["Ca", "3a", 0, 0, 0.4942], ["Fe", "3a", 0, 0, 0.1429], ["Fe", "3a", 0, 0, 0.3462], ["Fe", "3a", 0, 0, 0.6416], ["Sb", "3a", 0, 0, 0.8475], ["P", "9b", 0.003, 0.2913, 0.2436], ["P", "9b", 0.0405, 0.6674, 0.4095], ["O", "9b", 0.0135, 0.2015, 0.1858], ["O", "9b", 0.0161, 0.8167, 0.6871], ["O", "9b", 0.0232, 0.1837, 0.9091], ["O", "9b", 0.0243, 0.8363, 0.4105], ["O", "9b", 0.1481, 0.6879, 0.47], ["O", "9b", 0.1487, 0.4591, 0.9683], ["O", "9b", 0.1651, 0.4803, 0.2448], ["O", "9b", 0.1683, 0.6907, 0.7458]]}}, "values": {"formation_energy_eV_per_atom": -2.443, "energy_above_hull_meV_per_atom": 9, "band_gap_eV": 2.74, "gap_is_direct": false, "least_direct_gap_eV": 2.77, "density_g_per_cm3": 3.35, "volume_Å3_per_atom": 12.93, "magnetic_order": "ferrimagnetic", "kind_of_order_is_decided_in_this_method": true, "net_moment_μB_per_formula_unit": 5.0, "formation_energy_with_spin_orbit_eV_per_atom": -2.442, "band_gap_with_spin_orbit_eV": 2.72, "dimensions_of_bonding": 3, "is_polar": true, "nearest_neighbours_Å": {"P–O": 1.51, "Fe–O": 1.93, "Sb–O": 1.94, "Ca–O": 2.32}, "neighbours": {"Ca1 and Ca2": "6 O at 2.32 to 2.46 Å", "Fe1, Fe2 and Fe3": "6 O at 1.93 to 2.07 Å [FeO₆ octahedron, angles 79 to 98°]", "Sb": "6 O (3 at 1.94 and 3 at 2.00 Å) [SbO₆ octahedron, angles 80 to 97°]", "P1 and P2": "4 O at 1.51 to 1.59 Å", "O1, O2 and O6": "1 P at 1.51 Å and 1 Fe at 1.93 to 1.96 Å (P–O–Fe 151 to 157°)", "O3": "1 P at 1.59 Å, 1 Sb at 2.00 Å (P–O–Sb 138°) and 1 Ca at 2.46 Å", "O4, O7 and O8": "1 P at 1.52 to 1.53 Å, 1 Fe at 2.06 to 2.07 Å (P–O–Fe 136 to 140°) and 1 Ca at 2.32 to 2.38 Å", "O5": "1 P at 1.58 Å and 1 Sb at 1.94 Å (P–O–Sb 151°)"}, "shortest_distances_of_other_pairs_Å": {"Ca–Fe": 3.12, "Ca–Sb": 3.31}, "lowest_mixture_of_other_formulas": [{"formula": "CaFe2Sb2(PO4)6", "space_group": "R-3", "share_of_atoms": 0.486, "formation_energy_eV_per_atom": -2.323, "structure_is_from": "the Materials Project"}, {"formula": "CaFe3O(PO4)3", "space_group": "P2_1/m", "share_of_atoms": 0.333, "formation_energy_eV_per_atom": -2.398, "structure_is_from": "the Materials Project"}, {"formula": "Ca2P2O7", "space_group": "P4_1", "share_of_atoms": 0.122, "formation_energy_eV_per_atom": -3.098}, {"formula": "CaFe2(P2O7)2", "space_group": "P-1", "share_of_atoms": 0.058, "formation_energy_eV_per_atom": -2.476, "structure_is_by_analogy": true}], "energy_above_that_mixture_meV_per_atom": 9}, "notes_on_the_results": {"notes": ["Through its 6 O, Ca1 shares faces with 1 Fe and 1 Sb, and corners with 6 P. Through its 6 O, Ca2 shares faces with 2 Fe, and corners with 6 P. Through its 6 O, each Fe shares a face with 1 Ca, and corners with 6 P. Through its 6 O, Sb shares a face with 1 Ca, and corners with 6 P. Through its 4 O, each P shares corners with 2 Ca, 3 Fe and 1 Sb.", "The formation energy is relative to fcc Ca, Fe's fitted energy, rhombohedral Sb, black P (measured enthalpies usually start from red P or else from white P, which lies higher) and O₂'s fitted energy.", "Occupations of the d shells' natural orbitals, out of 1 for each spin, with U = 2.5 eV on Fe: Fe1, majority 1.00, 0.99 × 4 and minority 0.21 × 2, 0.10 × 2, 0.07; Fe2, majority 1.00, 0.99 × 4 and minority 0.21 × 2, 0.09 × 2, 0.07; Fe3, majority 1.00, 0.99 × 4 and minority 0.21 × 2, 0.10 × 2, 0.07.", "The band gap is indirect, from Γ to a point near k = (0.6, −0.37, 1.01). Both edges of the gap belong to the minority spin. The least direct gap within one spin lies at Γ. Here k is in the reciprocal axes of the conventional cell."]}, "run_times": {"relaxation_and_ground_state": ["The learned potential PET-OMat, first guess at the structure, which DFT may not use (36 atoms): 11 s on 4 vCPUs (AMD EPYC).", "r²SCAN+U single point, 21 runs (spin-polarised): from 13 s (36 atoms, 3×3×3 k-mesh, light settings) to 59 s (72 atoms, 16 k-points, light settings) on 16 vCPUs (AMD EPYC), summing to 11 min.", "r²SCAN+U relaxation (36 atoms, 3×3×3 k-mesh, spin-polarised, 8 steps): 39 s on 16 vCPUs (AMD EPYC).", "r²SCAN+U single point (36 atoms, 3×3×3 k-mesh, light settings): 56 s on 4 vCPUs (AMD EPYC).", "r²SCAN+U single point with band energies, 3 runs (36 atoms, spin-polarised): from 24 s (16 k-points, bands at 14 k-points) to 84 s (98 k-points, bands at 44 k-points) on 16 vCPUs (AMD EPYC), summing to 2.9 min.", "r²SCAN+U+SOC single point with band energies (36 atoms, 16 k-points, bands at 14 k-points): 3.6 min on 16 vCPUs (AMD EPYC).", "Together these used 5.0 vCPU-hours."]}}